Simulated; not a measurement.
{"formula": "SrAg5Sn7", "space_group": "Imm2", "property": "Mössbauer parameters", "of": {"nucleus": "119Sn"}, "method": {"name": "r²SCAN", "program": "dft", "known_error": "In our tests its isomer shifts missed 27 measured ones by 0.12 mm/s on average, and its splittings were typically a quarter off, and too large for tin(II)."}, "notes": ["The parameters are for atoms at rest. Velocities are for the γ ray of 23.87 keV. The splitting has the sign of eQVzz, for the excited level's tabulated quadrupole moment Q of −132 mb (Stone, IAEA, INDC(NDS)-0833, 2021). A site's number counts its element's sites in the structure's order.", "The isomer shift is against CaSnO₃ or SnO₂, from the density at the nucleus by a straight line that is fitted to the measured shifts of 27 sites. How well it ranks similar crystals hasn't been tested.", "Spin–orbit coupling is left out, which can move the gradients at and beside Sn. In our tests it moved some heavy elements' by next to nothing, and Bi's in Bi₂Se₃ by over half.", "Where the asymmetry is near 1, the signs and Vzz's axis say little.", "The remaining notes are on the crystal's structure and ground state.", "r²SCAN puts grey tin, the reference for Sn, about 0.1 eV per atom too far below white tin, the metal (against the real difference in Mehl et al., arXiv:2010.07168). So a metal's formation energy can be about 0.1 eV too high for each Sn atom, as our fit to measured intermetallics also finds, with a wide scatter. That changes its energy above the hull only where elemental Sn is a competing phase."], "structure": {"cell": {"a": 5.842, "b": 10.96, "c": 9.735}, "sites": [["Sr", "2a", 0, 0, 0], ["Ag", "2b", 0, 0.5, 0.2589], ["Ag", "8e", 0.247, 0.2326, 0.7443], ["Sn", "2a", 0, 0, 0.3507], ["Sn", "2a", 0, 0, 0.6515], ["Sn", "2b", 0, 0.5, 0.7369], ["Sn", "4d", 0, 0.3132, 0.4921], ["Sn", "4d", 0, 0.3314, -0.0045]], "relaxed_in": "r²SCAN", "starting_structure": "a calculated one from the Alexandria database"}, "values": {"sites": {"Sn1": {"isomer_shift_mm_per_s": 2.75, "quadrupole_splitting_mm_per_s": 1.47, "Vzz_1e21_V_per_m2": -17.4, "asymmetry": 0.36, "Vzz_axis": "along c (towards a neighbouring Sn)"}, "Sn2": {"isomer_shift_mm_per_s": 2.49, "quadrupole_splitting_mm_per_s": 0.68, "Vzz_1e21_V_per_m2": 7.13, "asymmetry": 0.98}, "Sn3": {"isomer_shift_mm_per_s": 2.76, "quadrupole_splitting_mm_per_s": -0.83, "Vzz_1e21_V_per_m2": 9.79, "asymmetry": 0.38, "Vzz_axis": "along b"}, "Sn4": {"isomer_shift_mm_per_s": 2.33, "quadrupole_splitting_mm_per_s": -0.73, "Vzz_1e21_V_per_m2": 8.76, "asymmetry": 0.26, "Vzz_axis": "along b"}, "Sn5": {"isomer_shift_mm_per_s": 2.72, "quadrupole_splitting_mm_per_s": 0.92, "Vzz_1e21_V_per_m2": -10.2, "asymmetry": 0.75, "Vzz_axis": "at 32° to its shortest bond (to Ag)"}}, "mean_isomer_shift_mm_per_s": 2.58}, "ground_state": {"method": "r²SCAN", "program": "dft", "energy_above_hull_meV_per_atom": 128, "magnetic_order": "none"}, "notes_on_the_results": {"notes": ["At Sn2 the asymmetry is so near 1 that the quadrupole splitting and Vzz have no sign.", "By Löwdin's projections, Sn1's valence shell holds 1.62 s and 2.51 p electrons, of which the p orbital along the axis of Vzz holds 0.93 electrons, and the two across it 0.79 each on average; Sn3's valence shell holds 1.59 s and 2.50 p electrons, of which the p orbital along the axis of Vzz holds 0.80 electrons, and the two across it 0.85 each on average; Sn5's valence shell holds 1.69 s and 2.64 p electrons, of which the p orbital along the axis of Vzz holds 1.01 electrons, and the two across it 0.81 each on average. These counts move charge from anions to cations, so they compare only between sites with like neighbours, and to about 0.03 electron. In our tests an imbalance of under 0.2 electron followed the gradient poorly. In a few test crystals an s electron was worth about +3.6 mm/s of shift, and a p electron −0.4."]}, "run_times": {"this_property": ["r²SCAN single point with electric field gradients, 2 runs (13 atoms): 28 s (288 k-points) and 63 s (648 k-points) on 16 vCPUs (Intel Xeon).", "r²SCAN single point (13 atoms, 320 k-points): 44 s on 16 vCPUs (Intel Xeon).", "Together these used 36 vCPU-minutes."]}}